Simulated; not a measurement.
{"material": "amorphous SiO₂/largely crystalline HfO₂ with an oxide layer of 50% Ac and 50% P", "family": "dipole layers between amorphous silica and largely crystalline hafnia", "design": {"dopant": "P", "codopant": "Ac", "share": 50}, "added_cations_1e14_per_cm2": {"Ac": 3.63, "P": 3.63}, "method": "Learned potentials made this structure. NEP89 quenched the two films, and PET-MAD relaxed them, and then, with every mass set to 25 u, melted the middle of the stack at 5000 K, held it at 3200 K for 4.5 ps, cooled it to 1400 K in 9 ps and then to 100 K, and relaxed it. r²SCAN at 500 eV (PAW, Γ point, dipole correction) then relaxed it for up to 12 steps, towards 0.12 eV/Å. Atoms tagged 0 stayed where the potentials put them, and those tagged 2 moved as one body. The undoped stacks' and crystalline oxides' values were calculated beforehand in the DFT code, with the same PAW files. A threshold shift is the vacuum step of a blank, which is the same stack with a layer of HfO₂, less this stack's. In trials with P alone, no chain of bonds joined the silica to the hafnia in 3 of 16 cells. The shift of such a cell is that of two separate faces with the oxide between them, and not of a bonded gate stack.", "check_against_measurements": "This method missed its check: for six elements, differences between mean shifts were 0.32 V off, where 0.25 was allowed and predicting no change gives 0.44. That supports a large change's direction, and not its size. The other quantities are unchecked. No measured shift was compared for Ac. No measured shift was compared for P.", "limits": "There is no silicon channel, gate metal or fixed charge, and the layer was put at the interface by hand. The potentials have no explicit long-range electrostatics. PET-MAD's energies favour large dipoles more than r²SCAN's do, so it probably exaggerates differences between layers. The slab's free faces can set its gap. The melt's height is fixed by an assumed volume for each oxide, which the added thickness mostly repeats.", "note": "This is one small glass. Its step scatters from glass to glass by 0.6 to 1.2 V, depending on the layer, so only the mean of many is a prediction. A state's shares are as the DFT code divides it among the atoms, and another division would give other shares.", "zero_of_the_shifts": "The blank only adds HfO₂ to HfO₂, which should shift nothing, yet its vacuum step lies 0.26 ± 0.05 V from that of the stack with no layer, for an unknown cause. So the zero of these shifts is unsure by about that much, and those from the blank were mostly more negative than the measured ones.", "threshold_shift_of_all_cells_V": {"mean": -0.328, "standard_error": 0.091, "cells": 127, "mean_from_the_stack_with_no_layer": -0.067}, "r2SCAN": {"vacuum_step_hafnia_less_silica_eV": -1.874, "slab_gap_eV": 3.14, "highest_filled_state_shares": {"O": 0.94, "Si": 0.03, "Hf": 0.0, "Ac": 0.03, "P": 0.0}, "lowest_empty_state_shares": {"O": 0.42, "Si": 0.0, "Hf": 0.58, "Ac": 0.0, "P": 0.0}, "threshold_shift_V": 0.906, "largest_force_left_eV_per_angstrom": 0.083, "dopants": {"Ac": {"effective_coordination_number": 5.91, "oxygen_bond_angstrom": 2.562, "share_of_its_oxygens_on_Si": 0.26, "share_of_its_oxygens_on_Hf": 0.35}, "P": {"effective_coordination_number": 3.94, "oxygen_bond_angstrom": 1.537, "share_of_its_oxygens_on_Si": 0.06, "share_of_its_oxygens_on_Hf": 0.38}}, "Si_O_Si_bridges": 45, "oxygens_on_one_Si": 6, "O_O_bonds": 0}, "structure_from_the_learned_potentials": {"cell_angstrom": [10.5, 10.5, 30.0], "elements": "O O O Si O O Si O O Si Si Si O O Si Si O Si O Si O Si Si Si O O Si O Si O O O Si Si O O Si O O Si O O Si O O O O O O O O O O Si O Si Si O O Si O O O O O O O O Si O O O O Hf Hf O O O O O O O O Hf Hf O O Hf O O O Hf O O O O Hf Hf O O O O Hf O Hf O O O Hf O Hf Hf O O O O O Hf Hf Hf O O O Hf Hf O O Hf O Hf O O O Hf O Hf O O O O Hf O Hf O O Ac P O Ac P Ac O O P O O O O O O P O O O Ac O O O", "tags": "011011110011110001000010000011011101011110111101000011001110011110001010212112212221211212111111112222111222212212111221122122111222221121122211111111111111111111111111", "positions_angstrom": [[9.99, 1.163, 5.324], [6.869, 1.235, 10.816], [4.145, 7.983, 17.127], [6.334, 0.602, 7.113], [10.178, 8.462, 9.283], [8.121, 3.079, 14.438], [10.47, 2.968, 11.885], [0.727, 1.924, 12.823], [8.33, 4.993, 7.816], [7.31, 4.896, 9.08], [0.343, 1.757, 9.194], [4.472, 8.588, 9.867], [8.254, 9.48, 10.705], [0.397, 2.943, 10.302], [10.016, 8.405, 7.704], [2.273, 7.023, 6.934], [2.165, 5.665, 6.036], [7.693, 4.606, 14.539], [5.89, 4.426, 8.4], [10.462, 2.546, 6.113], [2.137, 4.033, 8.105], [7.879, 7.685, 5.89], [3.802, 5.92, 11.436], [8.198, 4.75, 6.199], [9.816, 9.944, 7.203], [5.176, 10.099, 6.561], [4.969, 8.501, 6.783], [7.59, 0.715, 6.095], [7.606, 2.639, 11.014], [7.012, 5.772, 10.436], [8.616, 7.689, 7.328], [3.057, 9.36, 9.928], [0.902, 5.868, 11.948], [9.781, 9.726, 10.216], [2.608, 6.528, 8.459], [7.934, 3.491, 9.697], [9.007, 10.452, 5.878], [2.52, 6.036, 12.43], [3.465, 4.82, 10.29], [6.955, 10.292, 10.102], [2.674, 0.41, 12.074], [3.49, 7.952, 6.339], [6.609, 5.141, 11.926], [0.592, 9.781, 11.17], [9.65, 0.72, 9.587], [1.824, 2.708, 16.511], [8.546, 9.016, 5.127], [0.268, 4.448, 12.441], [6.987, 0.029, 8.478], [0.841, 7.789, 6.983], [8.214, 6.169, 5.356], [1.482, 3.083, 5.752], [4.267, 7.28, 10.757], [1.697, 0.756, 13.38], [6.249, 7.796, 6.046], [5.566, 3.624, 7.001], [2.227, 5.187, 9.285], [8.592, 5.541, 15.527], [1.734, 0.942, 9.462], [2.477, 4.132, 6.52], [10.492, 2.224, 7.695], [6.506, 3.511, 11.856], [5.633, 9.49, 10.529], [0.921, 10.016, 13.994], [5.076, 5.522, 12.373], [5.664, 2.043, 7.314], [4.088, 3.887, 6.373], [4.992, 8.235, 8.372], [2.054, 10.379, 10.669], [6.736, 4.058, 5.952], [1.028, 5.674, 10.292], [9.41, 3.754, 5.769], [3.608, 0.396, 22.86], [5.129, 0.812, 20.901], [2.196, 5.653, 23.344], [8.764, 0.079, 18.428], [3.749, 0.127, 19.758], [8.817, 2.154, 24.824], [8.818, 9.15, 24.825], [4.619, 5.425, 20.29], [1.081, 0.404, 23.059], [6.332, 3.905, 23.06], [0.759, 9.154, 24.871], [8.681, 3.882, 20.631], [10.112, 0.403, 24.451], [9.662, 7.724, 17.034], [7.975, 7.437, 19.126], [2.197, 9.153, 23.345], [7.342, 8.424, 15.575], [8.818, 5.655, 24.826], [7.778, 4.614, 18.985], [1.831, 0.311, 20.379], [7.629, 2.172, 21.28], [7.077, 9.949, 13.624], [6.481, 6.332, 17.5], [2.716, 1.479, 14.465], [9.031, 7.394, 20.805], [8.602, 6.026, 17.426], [8.86, 7.398, 22.867], [3.567, 9.151, 24.818], [8.86, 0.398, 22.868], [0.758, 2.154, 24.872], [6.345, 6.078, 19.482], [5.467, 7.922, 13.974], [0.63, 2.732, 18.141], [6.333, 0.406, 23.059], [3.607, 3.9, 22.861], [1.079, 3.903, 23.056], [4.86, 7.403, 24.446], [6.613, 0.246, 19.794], [7.448, 9.154, 23.352], [2.195, 2.154, 23.344], [5.297, 7.89, 19.898], [6.006, 2.153, 24.873], [4.938, 2.664, 20.511], [1.155, 0.82, 18.569], [2.032, 3.909, 19.204], [4.86, 0.402, 24.445], [10.112, 3.902, 24.45], [10.448, 9.204, 18.195], [10.045, 5.439, 20.82], [1.082, 7.402, 23.058], [6.333, 7.405, 23.061], [0.973, 5.704, 19.455], [4.86, 3.903, 24.445], [6.007, 5.653, 24.873], [7.547, 5.828, 21.23], [3.395, 3.84, 20.724], [2.289, 5.713, 21.192], [7.447, 2.154, 23.351], [3.565, 2.151, 24.815], [3.567, 5.654, 24.816], [0.76, 5.652, 24.871], [10.112, 7.402, 24.45], [7.96, 9.122, 21.281], [3.603, 7.365, 20.726], [3.609, 7.399, 22.86], [2.261, 2.088, 21.242], [9.842, 2.445, 19.892], [8.857, 3.902, 22.868], [7.447, 5.654, 23.353], [6.007, 9.155, 24.872], [8.564, 0.458, 20.563], [2.381, 8.964, 21.211], [7.431, 0.83, 16.484], [6.17, 1.788, 14.558], [6.292, 9.046, 14.591], [0.089, 7.052, 12.613], [9.77, 8.42, 14.384], [2.999, 2.644, 15.509], [4.414, 6.028, 15.074], [9.813, 10.311, 16.34], [8.924, 2.493, 11.906], [2.7, 7.636, 17.414], [2.196, 6.634, 16.408], [9.438, 2.196, 17.119], [4.32, 2.25, 16.15], [0.118, 7.567, 19.496], [6.128, 4.493, 14.99], [10.305, 4.845, 18.059], [8.847, 0.81, 16.998], [1.825, 8.893, 17.54], [3.12, 3.964, 14.763], [2.647, 6.966, 18.87], [6.191, 9.18, 17.782], [7.651, 5.503, 13.099], [5.382, 9.959, 15.457], [10.373, 9.959, 20.302]]}, "structure_after_r2SCAN": {"cell_angstrom": [10.5, 10.5, 30.0], "elements": "O O O Si O O Si O O Si Si Si O O Si Si O Si O Si O Si Si Si O O Si O Si O O O Si Si O O Si O O Si O O Si O O O O O O O O O O Si O Si Si O O Si O O O O O O O O Si O O O O Hf Hf O O O O O O O O Hf Hf O O Hf O O O Hf O O O O Hf Hf O O O O Hf O Hf O O O Hf O Hf Hf O O O O O Hf Hf Hf O O O Hf Hf O O Hf O Hf O O O Hf O Hf O O O O Hf O Hf O O Ac P O Ac P Ac O O P O O O O O O P O O O Ac O O O", "tags": "011011110011110001000010000011011101011110111101000011001110011110001010212112212221211212111111112222111222212212111221122122111222221121122211111111111111111111111111", "positions_angstrom": [[9.99, 1.163, 5.324], [6.874, 1.255, 10.825], [4.477, 8.39, 16.883], [6.334, 0.602, 7.113], [10.201, 8.483, 9.281], [8.621, 3.315, 14.282], [10.527, 2.946, 11.912], [0.782, 1.921, 12.877], [8.33, 4.993, 7.816], [7.31, 4.896, 9.08], [0.351, 1.741, 9.182], [4.471, 8.584, 9.868], [8.241, 9.478, 10.659], [0.483, 2.877, 10.329], [10.016, 8.405, 7.704], [2.273, 7.023, 6.934], [2.165, 5.665, 6.036], [8.098, 4.802, 14.385], [5.89, 4.426, 8.4], [10.462, 2.546, 6.113], [2.137, 4.033, 8.105], [7.879, 7.685, 5.89], [3.873, 5.905, 11.442], [8.198, 4.75, 6.199], [9.816, 9.944, 7.203], [5.176, 10.099, 6.561], [4.969, 8.501, 6.783], [7.59, 0.715, 6.095], [7.667, 2.64, 10.987], [7.04, 5.807, 10.388], [8.616, 7.689, 7.328], [3.026, 9.3, 9.91], [0.956, 5.851, 11.894], [9.778, 9.741, 10.21], [2.608, 6.528, 8.459], [7.954, 3.492, 9.672], [9.007, 10.452, 5.878], [2.56, 6.006, 12.372], [3.547, 4.828, 10.261], [6.944, 10.308, 10.1], [2.761, 0.573, 11.878], [3.49, 7.952, 6.339], [6.71, 5.21, 11.9], [0.59, 9.838, 11.182], [9.637, 0.727, 9.572], [2.157, 3.054, 16.21], [8.546, 9.016, 5.127], [0.303, 4.446, 12.42], [6.987, 0.029, 8.478], [0.841, 7.789, 6.983], [8.214, 6.169, 5.356], [1.482, 3.083, 5.752], [4.321, 7.278, 10.761], [1.972, 0.899, 13.3], [6.249, 7.796, 6.046], [5.566, 3.624, 7.001], [2.28, 5.173, 9.282], [8.94, 5.87, 15.292], [1.715, 0.863, 9.331], [2.477, 4.132, 6.52], [10.492, 2.224, 7.695], [6.633, 3.56, 11.878], [5.602, 9.536, 10.522], [1.442, 10.089, 14.004], [5.184, 5.568, 12.366], [5.664, 2.043, 7.314], [4.088, 3.887, 6.373], [4.992, 8.235, 8.372], [2.058, 10.386, 10.598], [6.736, 4.058, 5.952], [1.055, 5.605, 10.252], [9.41, 3.754, 5.769], [4.048, 0.839, 22.616], [5.474, 1.292, 20.694], [2.636, 6.096, 23.101], [9.13, 0.485, 18.227], [4.202, 0.542, 19.474], [9.257, 2.598, 24.581], [9.258, 9.593, 24.582], [4.99, 5.862, 20.083], [1.521, 0.847, 22.816], [6.772, 4.348, 22.816], [1.199, 9.597, 24.628], [9.108, 4.315, 20.37], [10.552, 0.846, 24.208], [10.115, 8.054, 16.79], [8.295, 7.83, 18.826], [2.637, 9.596, 23.102], [7.653, 8.683, 15.782], [9.258, 6.098, 24.583], [8.188, 5.036, 18.762], [2.232, 0.756, 20.082], [8.067, 2.637, 21.056], [7.83, 9.887, 13.609], [6.706, 6.488, 17.258], [3.051, 1.767, 14.196], [9.351, 7.804, 20.528], [8.901, 6.434, 17.158], [9.3, 7.841, 22.624], [4.007, 9.594, 24.574], [9.3, 0.842, 22.625], [1.198, 2.597, 24.629], [6.693, 6.481, 19.216], [6.069, 8.02, 13.928], [1.008, 3.176, 17.84], [6.773, 0.849, 22.816], [4.047, 4.343, 22.618], [1.519, 4.346, 22.813], [5.3, 7.846, 24.203], [7.001, 0.722, 19.669], [7.888, 9.597, 23.109], [2.635, 2.597, 23.101], [5.67, 8.308, 19.662], [6.446, 2.596, 24.629], [5.32, 3.13, 20.234], [1.609, 1.322, 18.308], [2.404, 4.36, 18.94], [5.3, 0.845, 24.202], [10.552, 4.346, 24.207], [10.781, 9.579, 17.885], [10.448, 5.876, 20.577], [1.522, 7.846, 22.815], [6.773, 7.848, 22.818], [1.33, 6.156, 19.178], [5.3, 4.346, 24.202], [6.447, 6.096, 24.63], [7.931, 6.254, 20.996], [3.761, 4.29, 20.457], [2.666, 6.141, 20.962], [7.887, 2.597, 23.108], [4.005, 2.594, 24.572], [4.007, 6.098, 24.573], [1.2, 6.095, 24.628], [10.552, 7.845, 24.207], [8.397, 9.555, 21.039], [3.988, 7.793, 20.491], [4.049, 7.842, 22.616], [2.696, 2.506, 21.0], [10.259, 2.867, 19.654], [9.297, 4.345, 22.625], [7.887, 6.097, 23.11], [6.447, 9.598, 24.629], [8.996, 0.918, 20.325], [2.815, 9.428, 20.976], [7.742, 1.252, 16.347], [6.532, 2.085, 14.32], [6.824, 9.188, 14.545], [0.165, 7.092, 12.458], [10.074, 8.658, 14.166], [3.393, 2.858, 15.294], [4.929, 6.248, 15.174], [10.114, 10.712, 16.109], [8.99, 2.411, 11.845], [3.042, 8.044, 17.195], [2.527, 6.964, 16.294], [9.782, 2.593, 16.921], [4.616, 2.325, 16.018], [0.446, 8.016, 19.271], [6.572, 4.592, 14.933], [10.656, 5.285, 17.815], [9.178, 1.215, 16.794], [2.183, 9.316, 17.328], [3.696, 4.16, 14.586], [3.01, 7.436, 18.682], [6.339, 9.844, 17.633], [7.858, 5.622, 12.932], [5.84, 10.249, 15.106], [10.811, 10.446, 20.053]]}, "run_times": ["melt and quench of 2 cells with the learned potential PET-MAD, 64 runs (168 atoms): 2,144 to 7,727 s each on 4 vCPUs (AMD EPYC, Intel Xeon).", "r²SCAN relaxation, 127 runs (168 atoms): 392 to 2,006 s each on 16 vCPUs (AMD EPYC, Intel Xeon).", "HSE06 single point, 4 runs (168 atoms): 931 to 1,715 s each on 16 vCPUs (AMD EPYC, Intel Xeon)."]}